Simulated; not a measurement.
{"material": "amorphous Al₁O₀.₃₃N₀.₇₈ on monolayer MoSe₂", "family": "amorphous insulators on monolayer channels", "design": {"channel": "MoSe2", "host": "Al", "guest": null, "share": 0.1, "nitrogen": 0.7}, "what": "one periodic stack of amorphous Al₁O₀.₃₃N₀.₇₈ and monolayer MoSe₂, with two interfaces", "formula": "Al78Mo12H8N62O28Se24", "method": "A stack is periodic, with one perfect trigonal prismatic sheet of 12 formula units between the two faces of a film of the insulator. The film was melted and quenched alone by the learned potential PET-MAD, with every mass set to 25 u, and four hydrogens on each face, which extra anions balance (two H₂O in an oxide). Restraints kept it within 21 Å, the anions apart, and each hydrogen on an anion near its face. That potential, with D3's dispersion, laid the sheet on the film and set the stack's height. Then r²SCAN+rVV10 relaxed its atoms for up to about eight steps at Γ, and r²SCAN at one other k-point lined up the sheet and the film's middle by the potentials at their atoms. The insulator's edges are medians over 6 cells of the glass alone, which PET-MAD quenched and r²SCAN relaxed. They are from PBE0 with 1/ε∞ of exact exchange, in one snapshot of PET-MAD's zero-point and 300 K vibrations. The sheet is cut from the 2H crystal, as r²SCAN+rVV10 relaxes that. Its edges are the free sheet's in HSE06, each moved as spin–orbit coupling moves r²SCAN's. The code is our DFT code, but for the crystal, the spin–orbit shifts and the glass's ε∞, which are VASP's.", "check_against_measurements": {"summary": "This method failed its check, against 20 barriers for holes by photoemission on MoS₂ and WS₂ of one or more layers. A change of insulator was 1.31 eV off (root mean square), where 0.5 was allowed and predicting no change gives 1.28. The values were 1.0 eV off, and the worst, one each of TiO₂ and ZnO, 2.5 eV. Three changes of channel on silica were 0.95 eV off, against 0.57. Six conduction edges by internal photoemission were from 0.4 eV too low to 1.4 eV too high. These figures are from before hydrogen was tethered to the anions in the melt. The channel's gap, which the barrier for electrons subtracts, is unchecked, as are the density, the permittivity and the bonds.", "properties": {}}, "caveats": ["The barriers rest on the dipoles of the film's faces, which the potential and the assumed amount of hydrogen set, and the standard errors leave that out. The potential feels no long-range field, and nothing keeps a film unpolarised. So a stack's barriers are for the film's middle, between faces whose own can differ by 2 eV. An insulator that is grown on a sheet may meet it quite differently, and its screening of the sheet's gap isn't included.", "A stack has a gap if r²SCAN gives it over 0.3 eV at its one k-point. The others are averaged in, and the mean is unsound if they are the majority.", "By our own rule, a cell is partly crystallised if its cations' strongest Bragg peak is over half a perfect crystal's. Glassy ones have 0.15 to 0.4 of it, and some lie between.", "The hybrid's gaps of these glasses can miss those of real films by about 2 eV either way. Silica's is 9.9 eV against a measured 8.9 (Afanas'ev and Stesmans, 2000).", "The quick quench leaves defects in some films, such as molecules of water, or silicon with under four anions."], "this_stack": {"electron_barrier_ev": 1.252, "hole_barrier_ev": 1.314, "r2scan_gap_at_one_k_point_ev": 1.488}, "mean_of_all_stacks": {"electron_barrier_ev": 1.327, "hole_barrier_ev": 1.237, "percent_with_a_gap": 93.75}, "partly_crystallised": false, "strongest_bragg_peak_of_the_cations": 0.223, "closest_pair_across_without_hydrogen": {"atoms": "Se–O", "angstrom": 2.73}, "hydrogens_on_no_anion": 0, "oxygens_with_two_or_more_hydrogens": 0, "quench_ps": 13.8, "structure_from_learned_potential": {"lattice_angstrom": [[11.46, 0.0, 0.0], [-5.73, 9.924, 0.0], [0.0, 0.0, 26.636]], "sites_fractional": [["Mo", 0.1452, 0.6923, 0.0629], ["Se", 0.814, 0.3592, 0.0004], ["Se", 0.8118, 0.3578, 0.1248], ["Mo", 0.3123, 0.0287, 0.0606], ["Se", 0.9797, 0.6919, 0.0005], ["Se", 0.9795, 0.692, 0.1253], ["Mo", 0.1445, 0.1909, 0.0627], ["Se", 0.8145, 0.8588, 0.0009], ["Se", 0.8135, 0.8589, 0.1255], ["Mo", 0.3123, 0.5243, 0.0633], ["Se", 0.979, 0.192, 0.0004], ["Se", 0.9788, 0.1918, 0.1251], ["Mo", 0.4804, 0.8599, 0.0632], ["Se", 0.146, 0.5246, 0.0013], ["Se", 0.146, 0.5261, 0.1251], ["Mo", 0.4797, 0.3581, 0.062], ["Se", 0.1433, 0.0256, 0.999], ["Se", 0.1467, 0.0254, 0.124], ["Mo", 0.6484, 0.6925, 0.0631], ["Se", 0.3103, 0.3571, 0.0008], ["Se", 0.3127, 0.3576, 0.1249], ["Mo", 0.8134, 0.0251, 0.0628], ["Se", 0.4806, 0.6914, 0.0023], ["Se", 0.48, 0.6924, 0.125], ["Mo", 0.6465, 0.192, 0.062], ["Se", 0.3127, 0.8594, 0.001], ["Se", 0.312, 0.8641, 0.1226], ["Mo", 0.8134, 0.5253, 0.0629], ["Se", 0.4816, 0.194, 0.9987], ["Se", 0.4788, 0.1905, 0.123], ["Mo", 0.9798, 0.8587, 0.0627], ["Se", 0.6478, 0.5261, 0.0008], ["Se", 0.6463, 0.5247, 0.1245], ["Mo", 0.9791, 0.3579, 0.063], ["Se", 0.6465, 0.0245, 0.0005], ["Se", 0.6464, 0.0263, 0.125], ["O", 0.4111, 0.935, 0.8397], ["O", 0.5778, 0.7504, 0.2688], ["N", 0.1684, 0.6242, 0.7998], ["Al", 0.9098, 0.9624, 0.5408], ["Al", 0.976, 0.0538, 0.6604], ["N", 0.3624, 0.3052, 0.7438], ["N", 0.6741, 0.6467, 0.4975], ["Al", 0.5921, 0.1538, 0.4813], ["Al", 0.4363, 0.5946, 0.6377], ["O", 0.3979, 0.0066, 0.2606], ["N", 0.5989, 0.2969, 0.6986], ["Al", 0.3801, 0.6886, 0.4444], ["O", 0.7253, 0.1157, 0.4668], ["Al", 0.2696, 0.8295, 0.2483], ["N", 0.2154, 0.1363, 0.4334], ["N", 0.1022, 0.4705, 0.3281], ["Al", 0.4146, 0.1721, 0.2664], ["Al", 0.2061, 0.1669, 0.3654], ["Al", 0.2427, 0.5097, 0.8046], ["Al", 0.9234, 0.6922, 0.2809], ["Al", 0.6905, 0.5695, 0.6319], ["Al", 0.7177, 0.8454, 0.6666], ["Al", 0.5177, 0.5083, 0.4743], ["N", 0.5624, 0.0162, 0.7411], ["N", 0.3683, 0.5278, 0.4641], ["Al", 0.5855, 0.3847, 0.3678], ["N", 0.9964, 0.5101, 0.5895], ["N", 0.8438, 0.5056, 0.2789], ["Al", 0.8409, 0.2058, 0.6419], ["Al", 0.9059, 0.2097, 0.4638], ["Al", 0.7306, 0.8099, 0.4628], ["Al", 0.4063, 0.9626, 0.3266], ["Al", 0.8239, 0.6356, 0.5238], ["N", 0.7118, 0.3295, 0.5063], ["Al", 0.309, 0.5486, 0.5265], ["N", 0.4582, 0.1404, 0.4428], ["N", 0.2883, 0.0173, 0.7142], ["Al", 0.0391, 0.8643, 0.8095], ["Al", 0.4069, 0.7127, 0.2562], ["Al", 0.4395, 0.0341, 0.5761], ["N", 0.7292, 0.5061, 0.5734], ["N", 0.8766, 0.0454, 0.2632], ["N", 0.1238, 0.1894, 0.6903], ["Al", 0.8232, 0.4067, 0.5683], ["Al", 0.1311, 0.9324, 0.3099], ["N", 0.0808, 0.0363, 0.7833], ["N", 0.9535, 0.8197, 0.5341], ["Al", 0.8182, 0.8837, 0.8663], ["O", 0.4569, 0.6357, 0.5692], ["N", 0.4288, 0.6729, 0.8109], ["N", 0.5091, 0.4875, 0.651], ["Al", 0.2578, 0.6395, 0.3483], ["N", 0.8223, 0.5795, 0.6749], ["O", 0.1255, 0.2835, 0.2498], ["Al", 0.0954, 0.5872, 0.4629], ["N", 0.2901, 0.7773, 0.6941], ["N", 0.5705, 0.8262, 0.4418], ["N", 0.2105, 0.082, 0.2561], ["O", 0.9906, 0.2626, 0.6091], ["O", 0.7439, 0.2604, 0.609], ["N", 0.5578, 0.2532, 0.319], ["Al", 0.0095, 0.5877, 0.7685], ["Al", 0.2519, 0.3636, 0.6974], ["Al", 0.4335, 0.2998, 0.8069], ["Al", 0.4905, 0.6804, 0.8763], ["N", 0.8182, 0.4802, 0.7799], ["O", 0.1741, 0.9038, 0.8485], ["O", 0.5964, 0.5692, 0.7522], ["O", 0.1841, 0.3947, 0.5529], ["Al", 0.926, 0.4187, 0.3028], ["Al", 0.5862, 0.8526, 0.3726], ["Al", 0.1132, 0.159, 0.8359], ["N", 0.0203, 0.5294, 0.7027], ["Al", 0.3721, 0.4695, 0.3966], ["N", 0.5174, 0.3245, 0.2298], ["O", 0.821, 0.0467, 0.7736], ["N", 0.939, 0.0648, 0.8657], ["N", 0.4332, 0.6421, 0.3635], ["N", 0.9167, 0.888, 0.4362], ["Al", 0.1065, 0.4417, 0.6041], ["Al", 0.4777, 0.8856, 0.6898], ["O", 0.1052, 0.7991, 0.2625], ["Al", 0.3218, 0.7535, 0.8329], ["N", 0.4788, 0.014, 0.6422], ["N", 0.9355, 0.6138, 0.4708], ["Al", 0.2097, 0.1257, 0.7312], ["N", 0.7267, 0.1905, 0.8329], ["N", 0.4926, 0.4141, 0.4154], ["Al", 0.8064, 0.4199, 0.7105], ["Al", 0.0755, 0.212, 0.5643], ["Al", 0.521, 0.4086, 0.708], ["Al", 0.5858, 0.356, 0.5444], ["Al", 0.2112, 0.4065, 0.2989], ["N", 0.9866, 0.1342, 0.505], ["N", 0.5337, 0.7516, 0.6877], ["O", 0.192, 0.8743, 0.4646], ["N", 0.0307, 0.0397, 0.5948], ["O", 0.8185, 0.2599, 0.7032], ["N", 0.7564, 0.8964, 0.347], ["O", 0.5672, 0.0078, 0.3558], ["N", 0.345, 0.7105, 0.8996], ["N", 0.8423, 0.7847, 0.8157], ["N", 0.0693, 0.8004, 0.6456], ["N", 0.6541, 0.8277, 0.8903], ["Al", 0.0102, 0.8052, 0.469], ["Al", 0.5854, 0.2059, 0.6398], ["Al", 0.875, 0.0909, 0.3386], ["N", 0.9649, 0.1682, 0.4026], ["N", 0.4889, 0.981, 0.5185], ["N", 0.4864, 0.1706, 0.8003], ["O", 0.2241, 0.6598, 0.4107], ["Al", 0.2035, 0.5882, 0.7007], ["Al", 0.5077, 0.5935, 0.3076], ["Al", 0.0796, 0.8966, 0.5868], ["N", 0.0467, 0.0432, 0.3335], ["Al", 0.0358, 0.0856, 0.445], ["N", 0.8438, 0.2495, 0.3344], ["O", 0.5026, 0.2128, 0.5833], ["Al", 0.3964, 0.2553, 0.4538], ["N", 0.2662, 0.3417, 0.3495], ["O", 0.2928, 0.5098, 0.7395], ["Al", 0.9, 0.9459, 0.7645], ["Al", 0.689, 0.3262, 0.8154], ["N", 0.2484, 0.5025, 0.6493], ["N", 0.4547, 0.5139, 0.897], ["O", 0.4544, 0.3566, 0.5112], ["Al", 0.9898, 0.6063, 0.6443], ["Al", 0.8241, 0.4286, 0.4517], ["Al", 0.5606, 0.0566, 0.8088], ["O", 0.3555, 0.5376, 0.2683], ["N", 0.1799, 0.3496, 0.8383], ["O", 0.6036, 0.5121, 0.3181], ["N", 0.7899, 0.0345, 0.6629], ["N", 0.9737, 0.3974, 0.4451], ["Al", 0.7582, 0.8577, 0.2761], ["Al", 0.2103, 0.8422, 0.7369], ["N", 0.3352, 0.7817, 0.3061], ["N", 0.2553, 0.9223, 0.5743], ["Al", 0.9991, 0.338, 0.3813], ["Al", 0.6222, 0.9505, 0.4948], ["Al", 0.2679, 0.8994, 0.6474], ["Al", 0.942, 0.7605, 0.6968], ["Al", 0.2879, 0.0157, 0.4224], ["Al", 0.4876, 0.645, 0.7495], ["O", 0.8302, 0.7635, 0.2585], ["O", 0.7201, 0.3628, 0.3961], ["Al", 0.3294, 0.05, 0.8446], ["Al", 0.0621, 0.1051, 0.2672], ["Al", 0.7429, 0.0895, 0.7247], ["Al", 0.7272, 0.5841, 0.7953], ["N", 0.2587, 0.6744, 0.504], ["Al", 0.6335, 0.7257, 0.5542], ["O", 0.9747, 0.7848, 0.3403], ["Al", 0.2909, 0.849, 0.5161], ["Al", 0.6677, 0.2035, 0.3541], ["N", 0.2763, 0.9994, 0.3536], ["Al", 0.3094, 0.3594, 0.8807], ["N", 0.0358, 0.7612, 0.7562], ["Al", 0.9088, 0.8824, 0.3664], ["O", 0.7099, 0.7371, 0.6138], ["O", 0.605, 0.4253, 0.8292], ["N", 0.7286, 0.8947, 0.5263], ["Al", 0.6538, 0.4134, 0.2742], ["N", 0.3007, 0.2002, 0.8585], ["Al", 0.474, 0.1259, 0.7299], ["N", 0.8782, 0.8805, 0.6997], ["Al", 0.8435, 0.1295, 0.8341], ["O", 0.3242, 0.7446, 0.209], ["H", 0.1804, 0.3076, 0.2196], ["H", 0.8501, 0.095, 0.2381], ["H", 0.4944, 0.3562, 0.1981], ["H", 0.2117, 0.0474, 0.2207], ["H", 0.6528, 0.8867, 0.9184], ["H", 0.2675, 0.6271, 0.9154], ["H", 0.5312, 0.506, 0.9122], ["H", 0.3684, 0.7868, 0.9241]]}, "structure_after_r2scan": {"lattice_angstrom": [[11.46, 0.0, 0.0], [-5.73, 9.924, 0.0], [0.0, 0.0, 26.636]], "sites_fractional": [["Mo", 0.1297, 0.6913, 0.0641], ["Se", 0.7975, 0.3583, 0.0016], ["Se", 0.7955, 0.3564, 0.1269], ["Mo", 0.2958, 0.0272, 0.0617], ["Se", 0.9631, 0.6906, 0.0018], ["Se", 0.964, 0.6909, 0.1271], ["Mo", 0.1275, 0.1898, 0.0641], ["Se", 0.799, 0.8583, 0.0021], ["Se", 0.7975, 0.8584, 0.127], ["Mo", 0.2967, 0.5243, 0.0643], ["Se", 0.9619, 0.1912, 0.0015], ["Se", 0.9623, 0.1909, 0.1268], ["Mo", 0.4633, 0.8581, 0.0643], ["Se", 0.1297, 0.5239, 0.002], ["Se", 0.1304, 0.5253, 0.1269], ["Mo", 0.4639, 0.3576, 0.0633], ["Se", 0.1265, 0.0244, 0.0004], ["Se", 0.1302, 0.0244, 0.1259], ["Mo", 0.6322, 0.6915, 0.0642], ["Se", 0.2938, 0.3556, 0.0017], ["Se", 0.2963, 0.3566, 0.1262], ["Mo", 0.7965, 0.0244, 0.0642], ["Se", 0.4657, 0.6906, 0.0031], ["Se", 0.4653, 0.6915, 0.1262], ["Mo", 0.6299, 0.1908, 0.0635], ["Se", 0.2959, 0.8585, 0.0016], ["Se", 0.296, 0.8634, 0.1246], ["Mo", 0.7975, 0.5242, 0.0646], ["Se", 0.4653, 0.1931, 0.9999], ["Se", 0.4619, 0.1891, 0.1247], ["Mo", 0.9637, 0.8573, 0.0644], ["Se", 0.6328, 0.5253, 0.0019], ["Se", 0.6306, 0.5245, 0.1264], ["Mo", 0.9632, 0.3578, 0.0643], ["Se", 0.6298, 0.0236, 0.0014], ["Se", 0.6293, 0.0244, 0.1267], ["O", 0.411, 0.9336, 0.8387], ["O", 0.5863, 0.7487, 0.2648], ["N", 0.1667, 0.6197, 0.8029], ["Al", 0.9071, 0.9573, 0.5439], ["Al", 0.9781, 0.0525, 0.6611], ["N", 0.3641, 0.3062, 0.744], ["N", 0.6757, 0.6435, 0.4962], ["Al", 0.5948, 0.155, 0.4782], ["Al", 0.4391, 0.5928, 0.6381], ["O", 0.4074, 0.0077, 0.2586], ["N", 0.6013, 0.2964, 0.6985], ["Al", 0.3864, 0.696, 0.4465], ["O", 0.7315, 0.1169, 0.4641], ["Al", 0.2777, 0.8301, 0.2476], ["N", 0.2096, 0.132, 0.4325], ["N", 0.1073, 0.4935, 0.3232], ["Al", 0.4216, 0.1711, 0.2657], ["Al", 0.1501, 0.1838, 0.3761], ["Al", 0.2416, 0.5075, 0.8051], ["Al", 0.9328, 0.6962, 0.2798], ["Al", 0.694, 0.5679, 0.6313], ["Al", 0.7202, 0.8435, 0.6668], ["Al", 0.5187, 0.5059, 0.4723], ["N", 0.5652, 0.0164, 0.7408], ["N", 0.375, 0.5346, 0.4647], ["Al", 0.584, 0.3779, 0.3678], ["N", 0.9992, 0.5085, 0.5895], ["N", 0.8459, 0.5085, 0.2786], ["Al", 0.8429, 0.2043, 0.642], ["Al", 0.9133, 0.211, 0.4616], ["Al", 0.7319, 0.8074, 0.4628], ["Al", 0.4194, 0.9618, 0.3247], ["Al", 0.8259, 0.6333, 0.523], ["N", 0.7172, 0.3291, 0.5049], ["Al", 0.3117, 0.5492, 0.527], ["N", 0.4589, 0.1432, 0.4408], ["N", 0.2933, 0.02, 0.7127], ["Al", 0.0425, 0.8629, 0.8099], ["Al", 0.4151, 0.7112, 0.2525], ["Al", 0.4452, 0.0362, 0.5746], ["N", 0.7317, 0.5041, 0.5724], ["N", 0.8844, 0.0477, 0.2617], ["N", 0.1254, 0.1892, 0.6906], ["Al", 0.8265, 0.405, 0.5675], ["Al", 0.144, 0.9362, 0.3121], ["N", 0.0845, 0.0348, 0.7831], ["N", 0.9555, 0.8183, 0.5339], ["Al", 0.8194, 0.8823, 0.8659], ["O", 0.4588, 0.6343, 0.5696], ["N", 0.4292, 0.671, 0.8116], ["N", 0.5134, 0.4869, 0.6507], ["Al", 0.2666, 0.6514, 0.3468], ["N", 0.8266, 0.5786, 0.674], ["O", 0.139, 0.286, 0.2521], ["Al", 0.1022, 0.5882, 0.462], ["N", 0.2946, 0.778, 0.6931], ["N", 0.5763, 0.8286, 0.4411], ["N", 0.2195, 0.0825, 0.257], ["O", 0.9923, 0.2606, 0.609], ["O", 0.7469, 0.259, 0.6085], ["N", 0.5658, 0.2529, 0.3178], ["Al", 0.0133, 0.5874, 0.7694], ["Al", 0.2533, 0.3629, 0.6982], ["Al", 0.4358, 0.2993, 0.8071], ["Al", 0.49, 0.6791, 0.8771], ["N", 0.8209, 0.4796, 0.7798], ["O", 0.1738, 0.9037, 0.8508], ["O", 0.5993, 0.5694, 0.7521], ["O", 0.1863, 0.3925, 0.5523], ["Al", 0.9302, 0.4255, 0.3035], ["Al", 0.591, 0.8507, 0.3715], ["Al", 0.1151, 0.1559, 0.8358], ["N", 0.0251, 0.5299, 0.7032], ["Al", 0.3702, 0.4801, 0.3972], ["N", 0.5205, 0.3263, 0.2298], ["O", 0.8249, 0.0465, 0.7736], ["N", 0.9408, 0.0634, 0.8659], ["N", 0.4446, 0.648, 0.3621], ["N", 0.9156, 0.8805, 0.4358], ["Al", 0.1087, 0.4392, 0.604], ["Al", 0.4816, 0.886, 0.6895], ["O", 0.1144, 0.8011, 0.2625], ["Al", 0.3213, 0.7516, 0.8333], ["N", 0.4829, 0.0135, 0.6407], ["N", 0.9407, 0.6118, 0.4705], ["Al", 0.2127, 0.1256, 0.731], ["N", 0.7285, 0.1893, 0.8321], ["N", 0.4818, 0.4096, 0.4118], ["Al", 0.8106, 0.4203, 0.7107], ["Al", 0.077, 0.2094, 0.565], ["Al", 0.5229, 0.4077, 0.7079], ["Al", 0.589, 0.3545, 0.5424], ["Al", 0.2089, 0.4202, 0.2976], ["N", 0.983, 0.1294, 0.5067], ["N", 0.5361, 0.7501, 0.6877], ["O", 0.1949, 0.8769, 0.4643], ["N", 0.0336, 0.0379, 0.5954], ["O", 0.8217, 0.2597, 0.7031], ["N", 0.7608, 0.8954, 0.3449], ["O", 0.5815, 0.0125, 0.3542], ["N", 0.3475, 0.714, 0.9006], ["N", 0.8453, 0.7842, 0.8155], ["N", 0.0759, 0.8004, 0.646], ["N", 0.6551, 0.8264, 0.8901], ["Al", 0.0133, 0.8021, 0.4688], ["Al", 0.5886, 0.2065, 0.6393], ["Al", 0.8754, 0.0904, 0.3364], ["N", 0.9767, 0.1624, 0.4026], ["N", 0.4936, 0.9844, 0.5163], ["N", 0.4883, 0.1695, 0.8002], ["O", 0.2339, 0.6623, 0.4103], ["Al", 0.2075, 0.5887, 0.6997], ["Al", 0.5182, 0.5998, 0.3069], ["Al", 0.0829, 0.895, 0.5869], ["N", 0.052, 0.0441, 0.3326], ["Al", 0.0296, 0.0677, 0.4513], ["N", 0.8597, 0.254, 0.3344], ["O", 0.5066, 0.2138, 0.5826], ["Al", 0.3909, 0.2522, 0.4518], ["N", 0.2192, 0.3597, 0.3607], ["O", 0.2933, 0.5102, 0.7396], ["Al", 0.9032, 0.9446, 0.7647], ["Al", 0.6907, 0.3251, 0.8152], ["N", 0.2512, 0.5006, 0.6489], ["N", 0.4512, 0.512, 0.8995], ["O", 0.4577, 0.3552, 0.5088], ["Al", 0.9944, 0.6055, 0.6442], ["Al", 0.8318, 0.4271, 0.4503], ["Al", 0.5619, 0.0546, 0.8086], ["O", 0.3631, 0.536, 0.2687], ["N", 0.1798, 0.3464, 0.8384], ["O", 0.6039, 0.5094, 0.3184], ["N", 0.792, 0.0331, 0.6631], ["N", 0.9852, 0.3984, 0.4427], ["Al", 0.7658, 0.8592, 0.2735], ["Al", 0.2092, 0.8433, 0.7329], ["N", 0.3549, 0.7856, 0.3026], ["N", 0.2602, 0.9248, 0.5733], ["Al", 0.0331, 0.3491, 0.379], ["Al", 0.6279, 0.9531, 0.4939], ["Al", 0.2763, 0.9026, 0.6457], ["Al", 0.9447, 0.7591, 0.6965], ["Al", 0.2896, 0.0155, 0.4189], ["Al", 0.4887, 0.6436, 0.7501], ["O", 0.8407, 0.7678, 0.2564], ["O", 0.7243, 0.362, 0.3954], ["Al", 0.3302, 0.0482, 0.8443], ["Al", 0.0704, 0.1045, 0.2667], ["Al", 0.7462, 0.0897, 0.7251], ["Al", 0.7297, 0.5835, 0.7952], ["N", 0.263, 0.677, 0.5044], ["Al", 0.6341, 0.7215, 0.5538], ["O", 0.9798, 0.7867, 0.3396], ["Al", 0.294, 0.8524, 0.5149], ["Al", 0.6799, 0.2065, 0.3524], ["N", 0.2829, 0.9726, 0.354], ["Al", 0.3093, 0.3568, 0.8808], ["N", 0.039, 0.7609, 0.7561], ["Al", 0.9134, 0.883, 0.3653], ["O", 0.7138, 0.7366, 0.6131], ["O", 0.607, 0.4248, 0.8291], ["N", 0.7285, 0.8912, 0.5261], ["Al", 0.6577, 0.4157, 0.274], ["N", 0.304, 0.1996, 0.8587], ["Al", 0.4775, 0.126, 0.73], ["N", 0.8807, 0.8789, 0.6997], ["Al", 0.8459, 0.1292, 0.8345], ["O", 0.325, 0.7399, 0.2072], ["H", 0.2002, 0.3124, 0.2236], ["H", 0.8605, 0.0973, 0.2357], ["H", 0.4915, 0.3613, 0.2005], ["H", 0.2184, 0.0424, 0.2226], ["H", 0.6546, 0.8874, 0.9177], ["H", 0.2683, 0.6339, 0.9173], ["H", 0.5307, 0.5047, 0.9122], ["H", 0.3739, 0.7938, 0.9236]]}, "definitions": "The barrier for holes is the channel's valence edge less the insulator's, and that for electrons is the insulator's conduction edge less the channel's. By our own rule, the glass's valence edge passes over one filled level for every 20 anions, which in oxides usually puts it 0.2 to 0.7 eV under the highest, and with nitrogen can put it further. Its conduction edge passes over up to as many empty levels that are spread over fewer than ten atoms.", "run_times": ["r²SCAN and HSE06 on the channel in our DFT code, 2 runs (3 to 12 atoms): 10 to 58 s each on 16 vCPUs (AMD EPYC).", "melt, quench and vibrations of the glass with PET-MAD, 6 runs (135 atoms): 2,981 to 3,969 s each on 4 vCPUs (AMD EPYC).", "r²SCAN relaxation of the glass in our DFT code, 6 runs (135 atoms): 101 to 313 s each on 16 vCPUs (AMD EPYC, Intel Xeon).", "levels of the glass in our DFT code, once with HSE06 and twice with dielectric-dependent PBE0, 6 runs (135 atoms): 125 to 267 s each on 16 vCPUs (AMD EPYC).", "melt and quench of the film with PET-MAD, 16 runs (176 atoms): 951 to 3,625 s each on 4 vCPUs (AMD EPYC, Intel Xeon).", "relaxation of the sheet on the film with PET-MAD and D3, 16 runs (212 atoms): 435 to 797 s each on 4 vCPUs (AMD EPYC).", "r²SCAN+rVV10 relaxation of the stack in our DFT code, 16 runs (212 atoms): 73 to 247 s each on 16 vCPUs (AMD EPYC, Intel Xeon)."]}